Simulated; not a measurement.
{"formula": "TiPtCuZn", "space_group": "F-43m", "property": "orbital make-up of the electronic states", "method": {"name": "r²SCAN, with Löwdin's projections of the states", "program": "our DFT code", "known_error": "In our tests on 61 crystals, our DFT code and VASP agreed within 0.05 eV on a centre and 1 point on a share nine times in ten, but another choice of orbitals often changes a share by 10 to 60% of itself, and typically moves a centre by 0.1 eV, or by 0.3 for an early metal's d and 0.7 for a metal's p."}, "notes": ["Our DFT code projects the states on free atoms' orbitals, made orthogonal by Löwdin's method, and our own script averages over energy, so counts and shares are approximate.", "A shell's centre is the mean energy of the middle 80% of its filled states, over all its element's atoms, and its marks are the means around their 10% and 90% points. Its count includes its share of the bonds, so a formally empty shell has one too.", "In our tests against measurement (in arXiv:1505.05245 and arXiv:2007.11150), r²SCAN put the d states of Zn and Cd 1.6 to 3.2 eV too high.", "Energies are from the Fermi level, and states are counted down to −12 eV, or −17 for Ti 3d and Zn 3d. A shell may have gaps between its marks, so its centre is a mean and needn't be a level. Weight in a distant band can pull a mark far out, and the centre too.", "Densities of states are of both spins, and are converged to about 5%, except beside narrow peaks and in dips. Those at the Fermi level are averaged over about 0.1 eV, so beside a steep edge they take in its tail.", "The rest of the states lies in shells that aren't named, such as most elements' outer s, or in no orbital, as between the atoms. Most metals' empty p shells aren't projected on, so their neighbours' counts and shares take in part of that weight.", "These states are calculated without spin–orbit coupling, which would split Pt 5d."], "values": {"filled_shells": {"Ti 3d": {"electrons_per_atom": 3.0, "centre_eV": -2.32, "lower_mark_eV": -5.5, "upper_mark_eV": -0.2}, "Pt 5d": {"electrons_per_atom": 9.0, "centre_eV": -4.02, "lower_mark_eV": -5.9, "upper_mark_eV": -2.4}, "Cu 3d": {"electrons_per_atom": 9.7, "centre_eV": -3.26, "lower_mark_eV": -4.4, "upper_mark_eV": -2.4}, "Zn 3d": {"electrons_per_atom": 10.0, "centre_eV": -7.39, "lower_mark_eV": -7.6, "upper_mark_eV": -6.5}}, "states_at_the_fermi_level_per_eV_per_atom": 0.7, "mean_states_per_eV_per_atom_in_ranges_from_the_fermi_level": {"−1.5 to 0 eV": 0.53, "−0.3 to 0 eV": 0.64, "0 to 0.3 eV": 0.77, "0 to 1.5 eV": 0.69}, "shares_at_the_fermi_level_percent": {"Ti 3d": 63, "Cu 3d": 9, "Pt 5d": 8, "the rest": 19}, "states_at_the_fermi_level_per_eV_per_atom_of_its_element": {"Ti 3d": 1.75, "Pt 5d": 0.23, "Cu 3d": 0.25, "Zn 3d": 0.011}}, "structure": {"cell": {"a": 6.09}, "sites": [["Ti", "4a", 0, 0, 0], ["Pt", "4c", 0.25, 0.25, 0.25], ["Cu", "4d", 0.75, 0.75, 0.75], ["Zn", "4b", 0.5, 0.5, 0.5]], "relaxed_in": "r²SCAN", "starting_structure": "a calculated one from the Open Quantum Materials Database"}, "ground_state": {"method": "r²SCAN", "program": "our DFT code", "energy_above_hull_meV_per_atom": 38, "magnetic_order": "none"}, "notes_on_the_results": {"notes": ["Within 1.5 eV of the Fermi level the density of states, per eV and atom and averaged over about 0.1 eV, is highest (2.19) at the upper end of that range. Within 1.5 eV of the Fermi level it is lowest (0.13) at +0.50 eV."]}, "run_times": {"this_property": ["Our DFT code, r²SCAN single point with density of states (4 atoms, 10×10×10 k-mesh, 19×19×19 k-mesh for the density of states): 17 s on 4 vCPUs (AMD EPYC)."]}}